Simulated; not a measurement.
{"formula": "YZnAsO", "space_group": "P4/nmm", "property": "electronic permittivity and Born charges", "method": {"name": "HSE06 perturbation theory, with the ions held, on the structure from r²SCAN", "program": "dft", "known_error": "In our tests of HSE06 on 19 crystals without moments, the electronic permittivity was typically 2% from the measured one, and at worst 35% too low."}, "notes": ["The indices and the reflectance, at normal incidence, hold well below the gap and above the vibrations, and the polarisability is by Clausius and Mossotti's relation. A single permittivity is a mean over directions, and the single index and the reflectance follow from the mean electronic permittivity. The principal indices are listed lowest first, and the birefringence is their spread.", "Tensors have x along a and y in the plane of a and b, and a Born tensor is that of the atom at its site's listed position, with a row for each direction of the field.", "The structure's stability wasn't tested in HSE06.", "The remaining notes are on the crystal's structure and ground state.", "The gap in r²SCAN is typically 20 to 30% too narrow, by our tests."], "structure": {"origin_choice": 2, "cell": {"a": 3.938, "c": 8.879}, "sites": [["Y", "2c", 0.25, 0.25, 0.3782], ["Zn", "2a", 0.75, 0.25, 0], ["As", "2c", 0.25, 0.25, 0.8197], ["O", "2b", 0.75, 0.25, 0.5]], "relaxed_in": "r²SCAN", "starting_structure": "a calculated one from the Materials Project"}, "values": {"electronic_permittivity": 8.5, "refractive_index": 2.92, "principal_refractive_indices": [2.615, 3.055, 3.055], "birefringence": 0.44, "reflectance_below_the_gap": 0.239, "electronic_polarisability_Å3_per_formula_unit": 11.7, "electronic_permittivity_tensor": [[9.33, 0, 0], [0, 9.33, 0], [0, 0, 6.84]], "born_charges_e": [{"site": "Y", "mean": 4.62, "tensor": [[4.51, 0, 0], [0, 4.51, 0], [0, 0, 4.85]]}, {"site": "Zn", "mean": 1.58, "tensor": [[1.94, 0, 0], [0, 1.94, 0], [0, 0, 0.87]]}, {"site": "As", "mean": -2.9, "tensor": [[-3.38, 0, 0], [0, -3.38, 0], [0, 0, -1.93]]}, {"site": "O", "mean": -3.31, "tensor": [[-3.07, 0, 0], [0, -3.07, 0], [0, 0, -3.79]]}]}, "ground_state": {"method": "r²SCAN", "program": "dft", "energy_above_hull_meV_per_atom": 0, "magnetic_order": "none"}, "run_times": {"this_property": ["HSE06 single point (8 atoms, 32 k-points): 10 s on 16 vCPUs (AMD EPYC).", "HSE06 DFPT permittivity and Born charges with their ground state (8 atoms, 32 k-points, 1,176-point k-mesh for the field's response in a reduced basis, 18-point k-mesh for the exact exchange in that response): 5.7 min on 32 vCPUs (AMD EPYC).", "Together these used 3.1 vCPU-hours."]}}